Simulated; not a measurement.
{"formula": "La5InS8", "space_group": "I-4", "property": "lattice thermal conductivity", "of": {"temperature_K": 600}, "method": {"name": "the phonons' Boltzmann equation with three-phonon, four-phonon and isotope scattering, and wave-like tunnelling between branches, on forces from r²SCAN", "program": "The DFT code, phono3py 4.13 and FourPhonon 1.3, with our own scripts for the force constants", "known_error": "In our test of r²SCAN near 300 K on 7 crystals with such strongly damped phonons, it was typically a factor of 1.4 from the measured value, and mostly too low."}, "notes": ["The crystal is taken as perfectly ordered, and any mixing of its elements on one kind of site, as in a solid solution, would usually lower the conductivity, and greatly if their masses differ widely.", "The conductivity is a mean over directions, for the perfect lattice as it is at 0 K, whether or not that survives to this temperature.", "The force constants were fitted to the forces in 100 randomly displaced supercells, with Born charges found by perturbation theory with r²SCAN.", "The strongest bonds set the cubic forces' share, which says little of a loosely held atom.", "The carriers' medians are weighted by the heat that each mode carries, and that of the free path needn't be the product of the other two. These medians follow whichever modes still carry the heat, so more scattering can raise them.", "Branches are counted from the lowest at each wavevector.", "The phonons' mesh has 686 wavevectors, and a listed mode's share of the heat is that of all its equivalent wavevectors together. The modes nearest Γ also stand for the longer waves that the mesh misses, so their shares, and those of the lowest frequencies, depend on the mesh. The four-phonon rates are sampled at random, so the lifetime and share of a mode that is scattered mostly that way can be far off.", "Tunnelling between branches is in the conductivity, and is left out of the shares of the heat and of the medians.", "An element's sites are numbered in the order in which the structure lists them.", "Wavevectors q are in the reciprocal axes of the conventional cell."], "caution": "Some of these results are doubtful; see the notes after them.", "structure": {"cell": {"a": 8.864, "c": 8.732}, "sites": [["La", "2a", 0, 0, 0], ["La", "8g", 0.1342, 0.248, 0.6198], ["In", "2c", 0, 0.5, 0.25], ["S", "8g", 0.0745, 0.3166, 0.9371], ["S", "8g", 0.0768, 0.1645, 0.3015]], "relaxed_in": "r²SCAN", "starting_structure": "a calculated one from the Alexandria database"}, "values": {"conductivity_W_per_m_K": 0.71, "conductivity_by_axis_W_per_m_K": {"a": 0.7, "b": 0.7, "c": 0.72}, "isotopically_pure_conductivity_W_per_m_K": 0.71, "conductivity_in_100_nm_grains_W_per_m_K": 0.65, "frequency_below_which_heat_is_carried_in_100_nm_grains_cm-1": {"50%": 35, "90%": 120}, "percent_of_heat_by_the_lowest_three_branches_in_100_nm_grains": 73, "lattice_thermal_diffusivity_mm2_per_s": 0.43, "isochoric_heat_capacity_MJ_per_m3_K": 1.67, "heat_carriers": {"median_free_path_nm": 9.8, "median_speed_km_per_s": 2.2, "median_lifetime_ps": 4.1, "percent_of_heat_capacity_that_carries_half_the_heat": 0.44}, "frequency_below_which_heat_is_carried_cm-1": {"50%": 34, "90%": 108}, "percent_of_heat_by_frequency_cm-1": {"0 to 20": 17, "20 to 40": 48, "40 to 60": 12, "60 to 80": 6, "80 to 100": 5, "100 to 120": 4, "120 to 140": 2, "140 to 160": 1, "over 160": 5}, "percent_of_heat_by_branch": {"1": 26, "2": 27, "3": 23, "4": 1, "5": 0, "6": 1, "7 to 42": 21}, "modes_that_carry_the_most_heat": [{"branch": 3, "at": "q = (1/7, 0, 1/7)", "equivalent_wavevectors": 8, "frequency_cm-1": 35, "speed_km_per_s": 4.3, "lifetime_ps": 6.0, "percent_of_heat": 6.1}, {"branch": 3, "at": "q = (1/7, 0, 0)", "equivalent_wavevectors": 4, "frequency_cm-1": 26, "speed_km_per_s": 4.6, "lifetime_ps": 7.4, "percent_of_heat": 5.1}, {"branch": 2, "at": "q = (1/7, 0, 0)", "equivalent_wavevectors": 4, "frequency_cm-1": 12, "speed_km_per_s": 2.3, "lifetime_ps": 26, "percent_of_heat": 4.4}, {"branch": 3, "at": "q = (0, 0, 1/7)", "equivalent_wavevectors": 2, "frequency_cm-1": 27, "speed_km_per_s": 4.8, "lifetime_ps": 9.2, "percent_of_heat": 3.5}, {"branch": 1, "at": "q = (1/7, 0, 1/7)", "equivalent_wavevectors": 8, "frequency_cm-1": 16, "speed_km_per_s": 2.2, "lifetime_ps": 11, "percent_of_heat": 3.0}, {"branch": 3, "at": "q = (1/7, 1/7, 1/7)", "equivalent_wavevectors": 8, "frequency_cm-1": 40, "speed_km_per_s": 3.9, "lifetime_ps": 3.8, "percent_of_heat": 2.8}, {"branch": 2, "at": "q = (1/7, 0, 1/7)", "equivalent_wavevectors": 8, "frequency_cm-1": 22, "speed_km_per_s": 2.6, "lifetime_ps": 7.1, "percent_of_heat": 2.8}, {"branch": 1, "at": "q = (0, 0, 1/7)", "equivalent_wavevectors": 2, "frequency_cm-1": 13, "speed_km_per_s": 2.3, "lifetime_ps": 27, "percent_of_heat": 2.3}], "heat_capacity_weighted_anharmonic_linewidth_percent_of_frequency": 7.5, "cubic_forces_at_classical_thermal_displacements_percent_of_harmonic": 23, "four_phonon_percent_of_heat_carrying_phonons_scattering": 16, "tunnelling_percent_of_conductivity": 44}, "ground_state": {"method": "r²SCAN", "program": "dft", "energy_above_hull_meV_per_atom": 38, "magnetic_order": "none"}, "notes_on_the_results": {"notes": ["The conductivity would be 12% higher without four-phonon scattering, and unchanged in the relaxation-time approximation.", "Our own correction for the longest sound waves, which phono3py's mesh samples poorly, gives 9% of the conductivity.", "The grains' walls are taken to scatter every phonon. The conductivity in grains includes 0.31 W/(m K) of tunnelling, which was calculated again with the walls' scattering added to the modes' widths.", "Tunnelling isn't calculated again for the mean values without four-phonon scattering and with one isotope of each element, but is held at 0.31 W/(m K).", "By the fitted force constants, the lowest optical mode at Γ is 56 cm⁻¹, moving the atoms mostly along c, with 72% of its kinetic energy on In and 24% on La (22% on La2); and the lowest mode of the waves that double the cell, at q = (1/2, 0, 1/2), is 44 cm⁻¹, moving the atoms mostly perpendicular to c, with 68% of its kinetic energy on La (60% on La2), 19% on In and 13% on S. A mode can be low because its atoms are heavy, so these shares needn't show which atom is held most loosely.", "At 600 K its phonons are strongly damped. Heat then also shifts their frequencies, which is left out, and can change the value by a third or more.", "A separate calculation of its harmonic spectrum, by frozen waves, found no imaginary mode at its own wavevectors.", "The remaining notes are on the crystal's structure and ground state.", "At its size, the gap in r²SCAN is typically 20 to 40% too narrow, by our tests, and can be under half the real one."]}, "run_times": {"this_property": ["Drawing of randomly displaced supercells: 2 s on 4 vCPUs (Intel Xeon).", "r²SCAN single point, 104 runs: from 10 s (56 atoms, 2×2×2 k-mesh) to 39 s (70 atoms, 12 k-points) on 16 vCPUs, summing to 34 min.", "r²SCAN DFPT permittivity and Born charges with their ground state (14 atoms, 4×4×4 k-mesh, further k-points of its own for the field's response): 19 s on 16 vCPUs (AMD EPYC).", "phono3py and FourPhonon, phonon Boltzmann transport with three-phonon scattering and randomly sampled four-phonon processes, after a fit of force constants to given forces (14 atoms, 686 three-phonon q-points): 4.3 min on 16 vCPUs (Intel Xeon).", "Together these used 10 vCPU-hours."]}}